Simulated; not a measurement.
{"formula": "BiSBr", "space_group": "Pnma", "property": "relaxed structure and ground state", "method": {"name": "r²SCAN", "program": "dft", "spin_orbit_shift_from": {"band gap": "r²SCAN+SOC", "formation energy": "r²SCAN+SOC"}, "in_general": "The crystal is relaxed with density functional theory in a plane-wave PAW code, using r²SCAN, a meta-GGA functional, with spin. DFT starts from a learned potential's guess (PET-MAD or PET-OMat) where that lies near the starting structure, and from the starting structure too where the guess goes far. A few collinear magnetic orders are tried wherever a moment survives, and the relaxation keeps the starting symmetry unless such an order lowers it. All this is at 0 K, for perfectly ordered crystals, without zero-point energy, spin–orbit coupling, a Hubbard U or long-range dispersion forces."}, "structure": {"cell": {"a": 8.372, "b": 4.08, "c": 10.128}, "sites": [["Bi", "4c", 0.1264, 0.25, 0.1318], ["S", "4c", 0.3339, 0.25, 0.4543], ["Br", "4c", 0.0163, 0.25, 0.6813]], "relaxed_in": "r²SCAN", "starting_structure": "a calculated one from the Materials Project", "before_relaxation": {"space_group": "Pnma", "cell": {"a": 8.39, "b": 4.085, "c": 10.011}, "sites": [["Bi", "4c", 0.128, 0.25, 0.1326], ["S", "4c", 0.3347, 0.25, 0.4524], ["Br", "4c", 0.0126, 0.25, 0.6789]]}}, "values": {"volume_Å3_per_atom": 28.83, "density_g_per_cm3": 6.16, "formation_energy_eV_per_atom": -0.639, "cohesive_energy_eV_per_atom": 2.83, "band_gap_eV": 2.36, "least_direct_gap_eV": 2.37, "formation_energy_with_spin_orbit_eV_per_atom": -0.533, "band_gap_with_spin_orbit_eV": 1.63, "magnetic_order": "none"}, "notes_on_the_results": {"notes": ["Relaxed BiSBr: space group Pnma, 12 atoms in the primitive cell, 28.83 Å³ per atom, 6.16 g/cm³", "Neighbours: Bi has 3 S (1 at 2.60 and 2 at 2.74 Å) and 2 Br at 3.03 Å. S has 3 Bi (1 at 2.60 and 2 at 2.74 Å). Br has 2 Bi at 3.03 Å (85° apart). The shortest Bi–Bi distance is 3.97 Å.", "The strongest bonds, judged by their lengths, form chains, and the shortest contact between those is S–Br at 3.51 Å.", "Formation energy: −0.639 eV per atom, from rhombohedral Bi (space group R-3m), orthorhombic S₈ (space group Fddd) and solid Br₂ (space group Cmce).", "Magnetism: no moments survive from a start with parallel spins.", "Band gap (r²SCAN): 2.36 eV, indirect, from a point near k = (0, 0.19, 0) to a point near k = (0.21, 0, 0.31). The least direct gap is 2.37 eV, at a point near k = (0.21, 0, 0.31). Here k is in the reciprocal axes of the conventional cell.", "Band gap in r²SCAN, with spin–orbit coupling: 1.63 eV, against 2.36 eV without it. With it the least direct gap is 1.69 eV.", "In r²SCAN the coupling raises the formation energy by 0.106 eV per atom, to −0.533."]}, "run_times": {"this_calculation": ["r²SCAN single point, 2 runs (12 atoms): 6 s (16 k-points) and 38 s (36 k-points, spin-polarised) on 4 vCPUs (Intel Xeon).", "r²SCAN relaxation (12 atoms, 36 k-points, 8 steps): 72 s on 4 vCPUs (Intel Xeon).", "r²SCAN relaxation (12 atoms, 120 k-points, 2 steps): 8 s on 16 vCPUs (AMD EPYC).", "r²SCAN single point with band energies (12 atoms, 36 k-points, bands at 69 k-points): 7 s on 16 vCPUs (AMD EPYC).", "r²SCAN single point with band energies, 3 runs (12 atoms, 36 k-points): from 10 s (bands at 10 k-points) to 20 s (bands at 35 k-points) on 4 vCPUs (Intel Xeon), summing to 45 s.", "r²SCAN+SOC single point with band energies, 2 runs (12 atoms, 16 k-points): 30 s (bands at 14 k-points) and 4.3 min (with a search for the band edges over many further k-points) on 16 vCPUs (AMD EPYC).", "Together these used 91 vCPU-minutes."]}}